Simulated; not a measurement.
{"formula": "Sc4PdAg3", "space_group": "P4/mmm", "property": "pair of antisites", "of": {"defect": "Ag and Pd on each other's sites", "charge": 0}, "method": {"name": "r²SCAN supercell, relaxed in a fixed cell", "program": "dft", "known_error": "It wasn't checked against measurement; in our tests larger cells changed it by up to 0.52 eV, and may change it by more where the two atoms aren't neighbours or leave their sites."}, "notes": ["Two nearby atoms of unlike elements, from among Ag, Pd and Sc, were exchanged in a supercell of 64 atoms that repeats every 9.5 Å, and all atoms were relaxed in the fixed cell.", "An element's sites are numbered in the order in which the structure lists them."], "values": {"energy_to_exchange_two_nearby_atoms_eV": 0.0}, "structure": {"cell": {"a": 3.371, "c": 13.652}, "sites": [["Sc", "2g", 0, 0, 0.1168], ["Sc", "2g", 0, 0, 0.3724], ["Pd", "1c", 0.5, 0.5, 0], ["Ag", "1d", 0.5, 0.5, 0.5], ["Ag", "2h", 0.5, 0.5, 0.246]], "relaxed_in": "r²SCAN", "starting_structure": "a calculated one from the Alexandria database"}, "ground_state": {"method": "r²SCAN", "program": "dft", "energy_above_hull_meV_per_atom": 3, "magnetic_order": "none"}, "notes_on_the_results": {"notes": ["The cheapest pair is Ag1–Pd (6.83 Å), whose exchange takes 0.00 eV.", "The mean distance to the atoms that were nearest to each site goes from 2.95 to 2.89 Å with Pd on Ag1's site (8 Sc) and from 2.87 to 2.93 Å with Ag on Pd's site (8 Sc).", "A learned potential (PET-OMat) gave DFT its first guesses, and found no other low minimum by pushing the atoms around this pair, leaving aside any in which it goes back. Also relaxed: Ag1–Pd (7.61 Å), 0.02 eV higher; Ag2–Pd (3.36 Å), 0.06 eV higher. Further pairs were relaxed only with that potential, which puts Ag1–Sc2 (2.95 Å), Ag2–Sc2 (2.94 Å), Ag2–Sc1 (2.96 Å) and 3 more higher, though it can misrank them."]}, "run_times": {"this_property": ["The learned potential PET-OMat, relaxations of a supercell with an antisite pair (64 atoms, 9 defect positions): 37 s on 16 vCPUs (AMD EPYC).", "r²SCAN relaxation in a fixed cell, 4 runs (64 atoms, 18 k-points): from 20 s (4 steps) to 46 s (3 steps) on 16 vCPUs (AMD EPYC), summing to 2.3 min.", "r²SCAN single point, 9 runs (64 atoms): from 34 s (18 k-points, spin-polarised) to 3.2 min (108 k-points) on 16 vCPUs, summing to 13 min.", "r²SCAN single point, 2 runs (8 atoms): 6 s (144 k-points) and 14 s (864 k-points) on 4 vCPUs (Intel Xeon).", "Together these used 4.3 vCPU-hours.", "Its runs, timed or not, include those on the perfect crystal."]}}